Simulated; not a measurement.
{"film": "amorphous In–Ga oxide (In:Ga = 1:2)", "defect": "one added H", "method": "Plane-wave PAW DFT in VASP 6.6.1, with the potentials In_d, Ga_d_GW, Zn, O and H, at 450 eV, in a periodic amorphous cell of about 72 metal atoms, made self-consistent at the one k-point (¼, ¼, ¼). Each run begins with a rough one in PBEsol, which in a charged cell gives a BRMIX warning, as it starts from neutral atoms. Every run is a single point at a structure that r²SCAN relaxed in our DFT code, in a cell that a learned potential had quenched. A defect's structure is a minimum from a search about one site. It needn't be the lowest there, nor its charge the stable one. The cell has one defect for about 100 O, and a uniform background cancels any charge. Its O are matched to the perfect film's by the least movement, which also names any vacant site, and a distance from the defect is from the nearest of that site and its H. The O K edge is the absorption of X-rays by one O's 1s electron, in the dipole approximation, as the mean of three polarisations. The cell is made self-consistent, without spin, with a whole 1s electron or half of one taken from that O and from the cell, in the meta-GGA r²SCAN or LAK. With that density held, the empty levels are found at four special k-points. A line's energy is its level, plus the cost in total energy of the whole hole in the same functional, plus one constant for each method, which puts crystalline ZnO's highest peak at 537.6 eV, the median of seven published spectra, which span 1.1 eV. Lines are Gaussians, 1 eV wide at half height, and there are no vibrations or excitations of a second electron. Everything is for 528 to 548 eV. The edge is where the cross-section first reaches 0.25 Mb, the mean energy is weighted by it, and a peak is a maximum that stands out by 3% of the highest. An initial-state shift is the depth of r²SCAN's 1s level with no hole, less the mean in the perfect cell. For that, the levels of the half of the atoms that lie furthest from the defect are aligned with the perfect cell's. The O is the hydroxyl's, or at a vacancy the one within 4 Å whose level the vacancy changes most, up or down. It's compared with the O at the same site of the perfect film. A film's spectrum would be the mean over all its O. The initial-state shifts aren't corrected for the charged defect's periodic images or background. In, Ga and Zn count as bonded to O within 2.65, 2.35 and 2.5 Å, and to H within 2.45, 2.2 and 2.25, and H to O within 1.3.", "film's_making": "The film is modelled by 8 cubic, periodic and stoichiometric cells of 180 atoms, with no surface and no hydrogen of their own. A learned potential cooled each from a melt, at 10 K/ps from 1,900 to 700 K, at no pressure. r²SCAN relaxed the cells to zero pressure, though a cube keeps a shear stress of about 1 GPa, and aged them: it put a vacancy (neutral, and +2) or a proton at each O, or a hydride beside each metal atom, relaxed, undid that and relaxed again, and kept any form that was over 0.04 eV lower with no O–O or metal–metal bond. A wider search can still find lower ones. A sputtered or ALD film isn't made so, and its structure may differ.", "known_errors": "At three sites in r²SCAN with a whole hole, a 3×3×3 mesh in place of the four k-points changed the cross-section by 1% on average, and moved the edge and peaks by at most 0.1 eV, though a faint peak can come or go. No larger cell was tried, and no second code has repeated a spectrum.", "lab_check": "Six measured peaks of crystalline β-Ga₂O₃, In₂O₃ and Mg(OH)₂ were compared with our nearest ones. On the scale that we had fixed beforehand, from the highest peaks of ZnO and MgO, r²SCAN's with a whole hole were 1.0 eV off on average, or 30% of the peaks' spacing, which misses our bar of 15%. That matched different peaks of MgO, so after seeing the spectra we set the scale here on ZnO alone. On it the miss is 0.5 eV (15%) with a whole hole in either functional, which is no fresh test. Half a hole does as well on the oxides, but gives no separate first peak in the hydroxide. The heights weren't checked, and we found no measured spectrum of a film like these or of a defect.", "series": "O K edges: added H atoms in amorphous In–Ga oxide (In:Ga = 1:2)", "cell": {"name": "cell 2, site 159", "atoms_with_no_defect": "In24 Ga48 O108", "side_Å": 13.1, "film's_density_g/cm³": 5.82}, "charge": "+1", "hydrogen_is": "a hydroxyl", "atoms_within_4_Å_of_the_defect_or_described_below,_by_their_numbers_in_this_cell,_xyz_in_Å": "H 180: 0.00 0.00 0.00; O 159: -0.54 0.43 -0.73; O 138: 1.19 -0.37 1.01; Ga 43: 1.53 -1.94 0.03; In 20: -1.02 2.37 0.16; In 17: 0.63 0.27 -2.50; O 96: 1.93 1.54 -1.36; O 142: -0.09 -2.85 0.18; In 23: 2.43 1.37 0.64; In 15: 0.06 -0.78 2.76; O 82: 1.81 -1.43 -1.77; O 100: 0.70 2.65 1.18; O 133: -1.91 -1.06 2.10; In 22: -2.45 0.14 -1.96; O 79: -2.84 1.55 -0.46; O 104: -1.22 -1.68 -2.82; In 6: -2.12 -2.81 1.00; O 75: -1.13 1.03 -3.39; O 89: -0.36 1.16 3.53; O 146: -3.26 -1.69 -1.26; O 105: -2.31 2.60 1.97", "about_this_form": ["The film doesn't go back once this defect is undone, so its changes include a lasting rearrangement."], "O": "atom 159", "is": "a hydroxyl's O", "neighbours_(and_how_many_O_each_metal_has)": "In at 2.13 Å (6 O), In at 2.19 Å (5 O), In at 2.30 Å (6 O); H at 1.000 Å", "from_the_defect_Å": 1.0, "in_the_perfect_film": "In at 2.11 Å (6 O), In at 2.20 Å (5 O), In at 2.24 Å (5 O), In at 2.29 Å (6 O)", "moved_from_there_Å": 0.49, "initial-state_shift_in_r²SCAN_eV": 0.65, "of_which_the_change_from_the_perfect_film_eV": 0.68, "absorption_in_the_perfect_film": {"cross-section_in_Mb_at_every_0.5_eV_from_528_eV": {"r²SCAN, whole hole": "0.00 0.00 0.00 0.00 0.00 0.03 0.10 0.28 0.64 0.97 1.05 0.93 0.69 0.50 0.53 0.67 0.71 0.67 0.70 0.68 0.62 0.62 0.67 0.72 0.71 0.63 0.51 0.43 0.37 0.32 0.30 0.32 0.36 0.40 0.40 0.38 0.38 0.35 0.33 0.32 0.29", "r²SCAN, half a hole": "0.00 0.00 0.00 0.00 0.01 0.05 0.15 0.35 0.67 0.94 1.07 1.03 0.78 0.57 0.62 0.81 0.84 0.81 0.81 0.76 0.72 0.75 0.86 0.90 0.90 0.80 0.68 0.57 0.46 0.38 0.36 0.40 0.44 0.47 0.46 0.47 0.45 0.42 0.39 0.35 0.30", "LAK, whole hole": "0.00 0.00 0.00 0.00 0.01 0.04 0.11 0.31 0.64 0.92 0.98 0.90 0.69 0.52 0.54 0.65 0.67 0.64 0.66 0.63 0.57 0.60 0.67 0.72 0.69 0.61 0.49 0.42 0.38 0.33 0.31 0.32 0.36 0.39 0.39 0.38 0.38 0.35 0.33 0.31 0.27"}, "peaks_in_eV_(and_Mb)": {"r²SCAN, whole hole": "532.9 (1.06), 535.8 (0.71), 539.6 (0.73), 544.7 (0.40)", "r²SCAN, half a hole": "533.2 (1.08), 535.8 (0.85), 539.7 (0.91), 545.4 (0.47)", "LAK, whole hole": "532.9 (0.98), 535.8 (0.68), 539.5 (0.72), 544.7 (0.39)"}, "edge_eV": {"r²SCAN, whole hole": 531.44, "r²SCAN, half a hole": 531.3, "LAK, whole hole": 531.38}, "mean_energy_eV": {"r²SCAN, whole hole": 538.31, "r²SCAN, half a hole": 538.46, "LAK, whole hole": 538.32}}, "absorption_with_the_defect": {"cross-section_in_Mb_at_every_0.5_eV_from_528_eV": {"r²SCAN, whole hole": "0.00 0.00 0.00 0.00 0.00 0.00 0.00 0.00 0.01 0.05 0.18 0.42 0.61 0.64 0.62 0.61 0.61 0.71 0.85 0.84 0.87 1.02 1.15 1.22 1.14 0.92 0.83 0.81 0.70 0.51 0.38 0.37 0.42 0.42 0.41 0.40 0.37 0.35 0.34 0.34 0.35", "r²SCAN, half a hole": "0.00 0.00 0.00 0.00 0.00 0.00 0.00 0.01 0.03 0.09 0.22 0.40 0.53 0.60 0.64 0.61 0.53 0.58 0.70 0.71 0.71 0.72 0.77 0.98 1.22 1.21 1.22 1.29 1.18 0.86 0.63 0.58 0.56 0.54 0.56 0.51 0.47 0.44 0.43 0.42 0.43", "LAK, whole hole": "0.00 0.00 0.00 0.00 0.00 0.00 0.00 0.00 0.01 0.05 0.17 0.39 0.58 0.63 0.65 0.65 0.65 0.72 0.82 0.80 0.82 1.00 1.17 1.18 1.07 0.88 0.79 0.78 0.71 0.53 0.38 0.36 0.40 0.41 0.40 0.39 0.37 0.34 0.34 0.34 0.36"}, "peaks_in_eV_(and_Mb)": {"r²SCAN, whole hole": "534.3 (0.64), 539.5 (1.22), 544.3 (0.43)", "r²SCAN, half a hole": "535.0 (0.64), 540.2 (1.24), 541.5 (1.29)", "LAK, whole hole": "537.1 (0.83), 539.2 (1.19), 544.3 (0.42)"}, "edge_eV": {"r²SCAN, whole hole": 533.15, "r²SCAN, half a hole": 533.08, "LAK, whole hole": 533.21}, "mean_energy_eV": {"r²SCAN, whole hole": 539.69, "r²SCAN, half a hole": 540.32, "LAK, whole hole": 539.7}}, "change_from_the_perfect_film_eV": {"edge": {"r²SCAN, whole hole": 1.72, "r²SCAN, half a hole": 1.78, "LAK, whole hole": 1.83}, "mean energy": {"r²SCAN, whole hole": 1.38, "r²SCAN, half a hole": 1.86, "LAK, whole hole": 1.39}}, "run_times": ["r²SCAN ground state, with core levels and field gradients, in VASP, 2 runs (180 to 181 atoms): 780 to 903 s each on 16 vCPUs (AMD EPYC).", "r²SCAN single point with a core hole, and its absorption at that density, in VASP, 2 runs (180 to 181 atoms): 2,129 to 2,254 s each on 16 vCPUs (Intel Xeon).", "r²SCAN single point with half a core hole, and its absorption at that density, in VASP, 2 runs (180 to 181 atoms): 2,345 to 2,388 s each on 16 vCPUs (AMD EPYC, Intel Xeon).", "LAK single point with a core hole, and its absorption at that density, in VASP, 2 runs (180 to 181 atoms): 1,652 to 2,859 s each on 16 vCPUs (AMD EPYC).", "LAK ground state, with core levels and field gradients, in VASP, 2 runs (180 to 181 atoms): 805 to 977 s each on 16 vCPUs (AMD EPYC, Intel Xeon)."]}